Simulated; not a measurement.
{"formula": "Sc3CrO6", "space_group": "R-3", "property": "the optical frequencies, with the atoms that move in each", "method": {"name": "lattice dynamics at Γ, starting from the crystal as relaxed in vdW-DF-cx", "program": "VASP 6.6.1", "run_in": "vdW-DF-cx", "as_run": ["VASP calculated the vibrations at Γ from displacements in vdW-DF-cx, for the relaxed crystal, in its magnetic order."], "in_general": "The harmonic frequencies at the zone centre of the primitive cell are calculated in the ground state's own method and magnetic order, for a metal or an insulator. They leave out the longitudinal shift, anharmonicity and the rest of the zone, so they can't show that a crystal is stable. Against 15 or more crystals' measurements, r²SCAN's and HSE06's highest frequency was typically 2 or 3% off, more if soft. Our DFT code gives the force constants, or VASP the forces on displaced atoms, from which our own scripts take them. The scripts impose the crystal's symmetry and the acoustic sum rule, and find the modes."}, "notes": ["VASP calculated the vibrations at Γ from displacements in vdW-DF-cx, for the relaxed crystal, in its magnetic order."], "structure": {"cell": {"a": 8.747, "c": 10.175}, "sites": [["Sc", "18f", 0.0432, 0.2676, 0.2042], ["Cr", "3a", 0, 0, 0], ["Cr", "3b", 0, 0, 0.5], ["O", "18f", 0.024, 0.2081, 0.4006], ["O", "18f", 0.0276, 0.1869, 0.8789]], "relaxed_in": "vdW-DF-cx", "starting_structure": "a calculated one from the Alexandria database"}, "values": {"lowest_optical_vibration_at_Γ_in_cm⁻¹": 159, "highest_vibration_at_Γ_without_the_longitudinal_shift_in_cm⁻¹": 680}, "notes_on_the_results": {"notes": ["Optical vibrations at Γ in cm⁻¹, each with the element that has the largest share of its kinetic energy: 159 (×2, 57% Sc), 167 (50% Sc), 207 (89% Sc), 216 (×2, 42% Cr), 227 (×2, 84% Sc), 237 (65% Sc), 246 (90% Sc), 266 (×2, 51% Sc), 276 (63% Cr), 307 (×2, 37% O), 310 (×2, 63% O), 322 (78% O), 323 (60% Sc), 326 (×2, 44% O), 345 (66% O), 350 (×2, 56% O), 368 (×2, 61% O), 378 (82% O), 381 (×2, 63% Sc), 394 (×2, 62% O), 395 (93% O), 395 (77% O), 414 (×2, 86% O), 420 (67% O), 424 (×2, 61% O), 424 (78% O), 442 (96% O), 462 (57% O), 465 (×2, 78% O), 507 (×2, 92% O), 519 (75% O), 527 (×2, 89% O), 561 (×2, 98% O), 584 (96% O), 619 (×2, 91% O), 625 (×2, 97% O), 647 (96% O), 680 (98% O). In a polar crystal these are the transverse frequencies.", "Each element's frequency in cm⁻¹, if one of its atoms moved in every primitive cell, all in step, with the other atoms held, as a root mean square over sites and directions: Sc 303, Cr 333 and O 455. The root mean square of all the frequencies at Γ, with the three acoustic ones as zero, is 404 cm⁻¹."]}, "run_times": {"this_calculation": ["VASP, vdW-DF-cx forces in one displaced cell for Γ phonons, 20 runs (20 atoms, 81 k-points, spin-polarised): 8.3 to 15 min each on 16 vCPUs, summing to 4.0 h."]}}